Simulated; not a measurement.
{"formula": "V2AtBr5", "space_group": "C2", "property": "magnetic ground state among collinear orders", "method": {"name": "r²SCAN+U+rVV10 (U = 1 eV on V)", "program": "dft", "known_error": "On oxides and halides with a U in our tests, it told rightly whether a magnet has a net moment or is an antiferromagnet in 158 of 184, missed measured ordered moments by 0.3 μB on average, and gave an order to 10 of 11 that really have none."}, "notes": ["The moments are spins alone, and a site's is that within a sphere whose radius is about 0.4 of its atom's shortest bond.", "The values with spin–orbit coupling rest on a further run, with no atom moved and the spins started along c. All the others leave it out.", "Nearly all the compounds of At from which the hull is built are copies of like elements' compounds, so a missing competing phase is likelier than usual.", "Spin–orbit coupling, left out unless a result names it, is strong in At. In our r²SCAN tests it raised four astatides' formation energies by 0.2 eV per At atom, lowered KAtF₄'s by as much, and narrowed the astatides' gaps by up to 0.9 eV.", "The ground state's two gaps alone don't show whether spin–orbit coupling has inverted the bands.", "In our tests on five chlorides and bromides, the gap in r²SCAN with a U was up to 1.5 eV too narrow.", "With spin–orbit coupling a gap in r²SCAN+U+rVV10 is usually too narrow, unless the bands are inverted, so it needn't be nearer the real one than the gap without.", "With a U, an order of the d orbitals can distort a crystal far more than it really does."], "caution": "Some of these results are doubtful; see the notes after them.", "values": {"magnetic_order": "antiferromagnetic", "kind_of_order_is_decided_in_this_method": true, "net_moment_μB_per_formula_unit": 0.0, "site_moments_μB": {"V": [1.82, -1.82]}, "with_spin_orbit": {"sizes_of_spin_moments_μB": {"V": 1.84}}, "without_it_on_the_same_k_points": {"sizes_of_spin_moments_μB": {"V": 1.82}}, "list_of_orders": [{"order": "the ground state's order (spins opposed in all of the V–V pairs at 3.11 Å, all at 3.18 Å and half at 6.61 Å)", "energy_meV_per_magnetic_atom": -19.6}, {"order": "spins opposed in all of the V–V pairs at 3.11 Å, all at 3.18 Å and none at 6.61 Å", "energy_meV_per_magnetic_atom": -18.9}, {"order": "spins opposed in all of the V–V pairs at 3.11 Å, all at 3.18 Å and all at 6.61 Å", "energy_meV_per_magnetic_atom": -9.0}, {"order": "parallel spins", "energy_meV_per_magnetic_atom": 0}]}, "structure": {"cell": {"a": 11.356, "b": 6.805, "c": 6.29, "beta": 90.11}, "sites": [["V", "4c", 0.0003, 0, 0.7469], ["At", "2a", 0, 0.6566, 0], ["Br", "2b", 0, 0.2998, 0.5], ["Br", "4c", 0.153, 0.1431, 0.9915], ["Br", "4c", 0.1558, 0.8581, 0.4922]], "relaxed_in": "r²SCAN+U+rVV10 (U = 1 eV on V)", "starting_structure": "a guess, made by putting other elements into another crystal's structure, with its cell estimated from like compounds, by learned potentials and a fit to DFT's volumes"}, "ground_state": {"method": "r²SCAN+U+rVV10", "program": "dft", "energy_above_hull_meV_per_atom": 85}, "notes_on_the_results": {"notes": ["By their coarse meshes of k-points, the list's energies can be several meV off.", "The crystal's relaxation began in space group Amm2 with 8 atoms in the primitive cell, and didn't keep that symmetry.", "Spins are opposed in all of the V–V pairs at 3.11 Å and in all at 3.18 Å.", "This is the lowest state found from 17 collinear starts. The list's distances and energies, per V, are from rougher runs with fewer k-points, on the structure relaxed from parallel spins. With the two compared states relaxed and with the full k-points, this state lies 26 meV per V below parallel spins. The list leaves out further states, from +0.2 up.", "The electrons with a U may settle in several states, and this is the lowest that a search found in this cell. The orbitals with a U have less symmetry than the starting structure, and the atoms were free to follow. A run that starts from free atoms' orbitals, with high parallel spins, ends instead in a metal. Before DFT's relaxation, which may have begun from a structure that a learned potential had relaxed, that lies 15 meV per atom above the lowest state that a search of the orbitals finds."]}}